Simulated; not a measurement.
{"material": "amorphous SiO₂/largely crystalline HfO₂ with an oxide layer of 75% Nb and 25% La", "family": "dipole layers between amorphous silica and largely crystalline hafnia", "design": {"dopant": "Nb", "codopant": "La", "share": 25}, "added_cations_1e14_per_cm2": {"La": 1.81, "Nb": 5.44}, "method": "Learned potentials made this structure. NEP89 quenched the two films, and PET-MAD relaxed them, and then, with every mass set to 25 u, melted the middle of the stack at 5000 K, held it at 3200 K for 4.5 ps, cooled it to 1400 K in 9 ps and then to 100 K, and relaxed it. r²SCAN at 500 eV (PAW, Γ point, dipole correction) then relaxed it for up to 12 steps, towards 0.12 eV/Å. Atoms tagged 0 stayed where the potentials put them, and those tagged 2 moved as one body. The undoped stacks' and crystalline oxides' values were calculated beforehand in the DFT code, with the same PAW files. A threshold shift is the vacuum step of a blank, which is the same stack with a layer of HfO₂, less this stack's.", "check_against_measurements": "This method missed its check: for six elements, differences between mean shifts were 0.32 V off, where 0.25 was allowed and predicting no change gives 0.44. That supports a large change's direction, and not its size. The other quantities are unchecked. No measured shift was compared for Nb.", "limits": "There is no silicon channel, gate metal or fixed charge, and the layer was put at the interface by hand. The potentials have no explicit long-range electrostatics. PET-MAD's energies favour large dipoles more than r²SCAN's do, so it probably exaggerates differences between layers. The slab's free faces can set its gap. The melt's height is fixed by an assumed volume for each oxide, which the added thickness mostly repeats.", "note": "This is one small glass. Its step scatters from glass to glass by 0.6 to 1.2 V, depending on the layer, so only the mean of many is a prediction. A state's shares are as the DFT code divides it among the atoms, and another division would give other shares.", "zero_of_the_shifts": "The blank only adds HfO₂ to HfO₂, which should shift nothing, yet its vacuum step lies 0.26 ± 0.05 V from that of the stack with no layer, for an unknown cause. So the zero of these shifts is unsure by about that much, and those from the blank were mostly more negative than the measured ones. This layer's mean shift is negative from the blank and positive from the stack with no layer, so the calculation doesn't show which way it moves a threshold.", "threshold_shift_of_all_cells_V": {"mean": -0.256, "standard_error": 0.071, "cells": 127, "mean_from_the_stack_with_no_layer": 0.009}, "r2SCAN": {"vacuum_step_hafnia_less_silica_eV": -1.16, "slab_gap_eV": 3.512, "highest_filled_state_shares": {"Si": 0.0, "O": 0.95, "Hf": 0.05, "Nb": 0.0, "La": 0.0}, "lowest_empty_state_shares": {"Si": 0.01, "O": 0.32, "Hf": 0.02, "Nb": 0.64, "La": 0.01}, "threshold_shift_V": -0.258, "largest_force_left_eV_per_angstrom": 0.113, "dopants": {"La": {"effective_coordination_number": 5.01, "oxygen_bond_angstrom": 2.457, "share_of_its_oxygens_on_Si": 0.09, "share_of_its_oxygens_on_Hf": 0.45}, "Nb": {"effective_coordination_number": 4.74, "oxygen_bond_angstrom": 1.92, "share_of_its_oxygens_on_Si": 0.19, "share_of_its_oxygens_on_Hf": 0.56}}, "Si_O_Si_bridges": 45, "oxygens_on_one_Si": 6, "O_O_bonds": 0}, "structure_from_the_learned_potentials": {"cell_angstrom": [10.5, 10.5, 30.0], "elements": "Si O O Si Si Si Si O O Si Si O Si O O O O O O Si O O Si O O O O Si O Si O Si O O O O O O Si O O O Si O Si O Si Si O Si O Si Si O O Si O O O O O O O Si O Si O O O O O O O O O Hf Hf Hf O O O Hf O Hf O Hf O Hf Hf Hf O O O Hf O O Hf Hf O O Hf Hf O O O Hf O O Hf O O Hf O O O O O Hf Hf O O Hf O O Hf O O Hf Hf O O O O O O O O O O O Hf O O O Nb O O Nb Nb O O O O O O O La O O O O La Nb O O O Nb Nb O O", "tags": "00011000001101010111011001100101111101110100111110001101111001001010101012121222221222212211211211212121112211121121212211221222211121121121112211111111111111111111111111", "positions_angstrom": [[0.76, 0.581, 6.044], [4.452, 4.374, 8.21], [8.65, 3.185, 6.933], [3.938, 3.34, 12.228], [10.088, 5.115, 10.492], [4.683, 7.5, 6.743], [5.706, 1.906, 6.136], [0.191, 9.733, 6.75], [2.17, 0.05, 5.391], [8.631, 1.666, 6.344], [6.2, 6.945, 10.722], [4.623, 6.976, 10.438], [9.533, 9.768, 7.893], [0.338, 7.23, 15.99], [4.379, 6.017, 6.13], [0.802, 4.404, 11.371], [1.183, 1.844, 6.969], [1.615, 0.364, 10.971], [8.935, 5.296, 11.61], [8.047, 1.475, 11.992], [5.341, 3.475, 5.872], [5.661, 10.046, 9.405], [6.809, 5.176, 15.183], [3.704, 10.429, 7.646], [3.813, 7.754, 8.099], [4.284, 10.107, 11.628], [0.04, 6.642, 10.148], [9.352, 4.511, 7.537], [2.787, 3.875, 6.233], [1.56, 5.129, 12.639], [4.206, 8.718, 5.753], [7.595, 4.581, 12.136], [10.188, 10.022, 9.347], [7.478, 4.584, 13.773], [5.239, 0.963, 14.846], [6.844, 0.527, 11.475], [7.197, 1.58, 5.593], [6.446, 8.422, 11.399], [3.283, 4.265, 9.329], [6.433, 5.607, 11.62], [8.646, 0.603, 7.586], [4.025, 3.821, 10.678], [1.56, 3.396, 7.18], [2.054, 3.38, 8.726], [3.332, 7.187, 9.516], [3.107, 5.868, 16.253], [0.971, 7.609, 11.074], [3.166, 0.746, 11.19], [2.219, 8.159, 10.174], [7.62, 7.162, 7.892], [9.89, 1.242, 5.35], [4.726, 0.668, 8.676], [5.804, 9.875, 11.026], [3.144, 1.927, 12.286], [8.622, 8.436, 7.889], [0.088, 10.33, 10.881], [7.127, 6.82, 9.398], [3.796, 1.34, 9.803], [5.365, 3.046, 12.94], [9.582, 4.357, 9.133], [0.354, 4.46, 6.901], [0.118, 8.875, 11.624], [4.675, 0.869, 5.416], [4.265, 4.461, 6.585], [9.495, 0.866, 11.534], [3.661, 10.243, 6.021], [2.62, 5.741, 9.441], [8.454, 5.859, 7.308], [1.588, 6.724, 12.292], [5.608, 1.663, 7.753], [7.771, 3.041, 11.569], [6.298, 7.531, 7.005], [9.994, 5.135, 20.964], [6.456, 1.574, 24.647], [7.067, 6.799, 19.123], [5.018, 1.573, 23.122], [5.917, 5.102, 19.4], [10.274, 5.068, 23.117], [6.131, 10.322, 22.835], [8.901, 5.067, 24.586], [3.605, 6.828, 22.642], [10.268, 1.572, 23.118], [7.446, 1.558, 20.724], [5.016, 8.574, 23.127], [3.603, 10.326, 22.639], [7.604, 10.321, 24.219], [8.863, 3.312, 22.634], [3.283, 6.803, 20.517], [7.606, 6.82, 24.22], [7.607, 3.317, 24.217], [9.935, 10.082, 19.062], [9.945, 2.616, 15.622], [3.645, 8.578, 24.599], [0.576, 5.164, 19.203], [4.53, 7.153, 18.886], [8.857, 6.822, 22.635], [3.349, 10.241, 20.522], [8.59, 10.349, 20.539], [1.204, 8.573, 24.646], [2.122, 5.121, 20.759], [2.354, 6.822, 24.224], [8.517, 3.314, 20.391], [6.14, 3.321, 22.826], [2.178, 1.432, 20.664], [7.457, 8.574, 20.729], [2.999, 3.314, 20.581], [0.89, 3.32, 22.826], [6.462, 5.068, 24.647], [0.677, 1.297, 19.18], [1.047, 1.002, 17.149], [4.691, 1.604, 20.84], [2.356, 3.32, 24.221], [6.781, 3.296, 19.045], [2.214, 8.514, 20.914], [0.883, 6.822, 22.833], [4.799, 8.553, 20.967], [0.881, 10.323, 22.833], [8.558, 6.739, 20.551], [2.352, 10.324, 24.223], [8.897, 8.572, 24.59], [4.691, 5.205, 20.989], [5.954, 1.414, 19.265], [3.647, 1.573, 24.596], [3.612, 3.319, 22.638], [4.746, 7.169, 16.699], [6.132, 6.823, 22.836], [1.21, 5.07, 24.647], [10.268, 8.573, 23.119], [5.023, 5.07, 23.123], [5.455, 5.265, 17.416], [7.428, 5.001, 20.869], [9.983, 8.497, 21.054], [8.853, 10.323, 22.633], [9.099, 4.501, 18.754], [1.31, 3.271, 19.246], [6.457, 8.572, 24.65], [2.92, 3.073, 16.122], [4.69, 10.158, 18.996], [1.204, 1.576, 24.648], [9.968, 1.576, 20.908], [0.75, 8.522, 19.476], [1.807, 6.824, 18.959], [3.65, 5.071, 24.592], [8.897, 1.567, 24.592], [1.282, 5.706, 15.819], [1.289, 0.242, 14.65], [6.196, 6.66, 15.23], [6.358, 2.258, 14.49], [8.9, 3.365, 16.992], [0.41, 4.689, 17.1], [9.271, 9.789, 16.022], [6.271, 8.409, 17.392], [9.77, 7.108, 18.874], [7.15, 10.276, 18.997], [7.905, 1.49, 13.621], [7.431, 2.469, 16.194], [8.579, 7.691, 16.799], [9.3, 2.113, 18.368], [3.028, 4.498, 12.911], [5.624, 3.995, 15.348], [4.971, 1.876, 17.438], [3.273, 0.303, 16.256], [4.368, 3.602, 16.983], [0.839, 5.024, 14.091], [3.66, 8.676, 16.155], [8.078, 5.135, 16.227], [6.042, 8.614, 19.32], [10.426, 0.706, 15.695], [1.989, 10.094, 18.959], [4.045, 3.808, 18.937]]}, "structure_after_r2SCAN": {"cell_angstrom": [10.5, 10.5, 30.0], "elements": "Si O O Si Si Si Si O O Si Si O Si O O O O O O Si O O Si O O O O Si O Si O Si O O O O O O Si O O O Si O Si O Si Si O Si O Si Si O O Si O O O O O O O Si O Si O O O O O O O O O Hf Hf Hf O O O Hf O Hf O Hf O Hf Hf Hf O O O Hf O O Hf Hf O O Hf Hf O O O Hf O O Hf O O Hf O O O O O Hf Hf O O Hf O O Hf O O Hf Hf O O O O O O O O O O O Hf O O O Nb O O Nb Nb O O O O O O O La O O O O La Nb O O O Nb Nb O O", "tags": "00011000001101010111011001100101111101110100111110001101111001001010101012121222221222212211211211212121112211121121212211221222211121121121112211111111111111111111111111", "positions_angstrom": [[0.76, 0.581, 6.044], [4.452, 4.374, 8.21], [8.65, 3.185, 6.933], [3.873, 3.356, 12.206], [10.057, 5.128, 10.489], [4.683, 7.5, 6.743], [5.706, 1.906, 6.136], [0.191, 9.733, 6.75], [2.17, 0.05, 5.391], [8.631, 1.666, 6.344], [6.168, 6.96, 10.705], [4.587, 7.002, 10.441], [9.533, 9.768, 7.893], [-0.006, 7.252, 15.843], [4.379, 6.017, 6.13], [0.787, 4.413, 11.322], [1.183, 1.844, 6.969], [1.593, 0.372, 10.943], [8.911, 5.285, 11.621], [8.014, 1.481, 11.994], [5.341, 3.475, 5.872], [5.643, 10.04, 9.407], [6.534, 5.22, 15.089], [3.704, 10.429, 7.646], [3.813, 7.754, 8.099], [4.258, 10.121, 11.629], [-0.01, 6.662, 10.153], [9.352, 4.511, 7.537], [2.787, 3.875, 6.233], [1.51, 5.136, 12.604], [4.206, 8.718, 5.753], [7.547, 4.585, 12.117], [10.169, 10.021, 9.351], [7.338, 4.632, 13.741], [5.077, 0.964, 14.741], [6.816, 0.536, 11.462], [7.197, 1.58, 5.593], [6.421, 8.426, 11.406], [3.266, 4.285, 9.312], [6.402, 5.602, 11.558], [8.646, 0.603, 7.586], [3.978, 3.851, 10.67], [1.56, 3.396, 7.18], [2.054, 3.38, 8.726], [3.304, 7.2, 9.507], [2.766, 5.965, 16.165], [0.945, 7.624, 11.06], [3.141, 0.755, 11.172], [2.181, 8.172, 10.143], [7.62, 7.162, 7.892], [9.89, 1.242, 5.35], [4.726, 0.668, 8.676], [5.779, 9.878, 11.028], [3.079, 1.942, 12.262], [8.622, 8.436, 7.889], [0.065, 10.34, 10.883], [7.107, 6.84, 9.391], [3.798, 1.351, 9.798], [5.32, 3.056, 12.852], [9.582, 4.357, 9.133], [0.354, 4.46, 6.901], [0.104, 8.888, 11.629], [4.675, 0.869, 5.416], [4.265, 4.461, 6.585], [9.465, 0.87, 11.54], [3.661, 10.243, 6.021], [2.595, 5.757, 9.401], [8.454, 5.859, 7.308], [1.586, 6.728, 12.256], [5.608, 1.663, 7.753], [7.747, 3.044, 11.565], [6.298, 7.531, 7.005], [9.586, 5.25, 20.845], [6.014, 1.674, 24.511], [6.654, 6.89, 19.009], [4.575, 1.673, 22.986], [5.523, 5.186, 19.27], [9.831, 5.168, 22.981], [5.688, 10.422, 22.699], [8.458, 5.167, 24.45], [3.162, 6.928, 22.506], [9.826, 1.672, 22.983], [7.029, 1.647, 20.597], [4.573, 8.674, 22.991], [3.16, 10.426, 22.503], [7.161, 10.421, 24.084], [8.42, 3.413, 22.498], [2.881, 6.902, 20.371], [7.164, 6.92, 24.084], [7.164, 3.418, 24.082], [9.541, 10.179, 18.93], [9.678, 2.752, 15.521], [3.202, 8.678, 24.463], [0.2, 5.249, 19.107], [4.131, 7.256, 18.724], [8.414, 6.923, 22.499], [2.937, 10.339, 20.386], [8.187, 10.449, 20.396], [0.762, 8.673, 24.511], [1.724, 5.211, 20.63], [1.911, 6.923, 24.088], [8.103, 3.399, 20.281], [5.697, 3.421, 22.69], [1.765, 1.522, 20.546], [7.034, 8.676, 20.598], [2.608, 3.401, 20.433], [0.447, 3.42, 22.69], [6.019, 5.169, 24.511], [0.296, 1.387, 19.036], [0.728, 1.076, 16.994], [4.274, 1.712, 20.697], [1.913, 3.42, 24.085], [6.397, 3.386, 18.911], [1.801, 8.606, 20.787], [0.44, 6.922, 22.698], [4.381, 8.638, 20.825], [0.438, 10.424, 22.697], [8.148, 6.836, 20.413], [1.909, 10.424, 24.087], [8.454, 8.672, 24.454], [4.276, 5.304, 20.844], [5.556, 1.507, 19.133], [3.204, 1.673, 24.46], [3.169, 3.419, 22.502], [4.424, 7.262, 16.536], [5.689, 6.923, 22.7], [0.767, 5.17, 24.511], [9.825, 8.673, 22.983], [4.58, 5.17, 22.987], [5.103, 5.35, 17.264], [7.02, 5.094, 20.732], [9.558, 8.595, 20.913], [8.41, 10.423, 22.497], [8.739, 4.582, 18.663], [0.944, 3.36, 19.112], [6.014, 8.672, 24.514], [2.618, 3.192, 15.926], [4.299, 10.26, 18.869], [0.761, 1.676, 24.512], [9.559, 1.674, 20.77], [0.35, 8.617, 19.353], [1.407, 6.917, 18.831], [3.207, 5.171, 24.456], [8.454, 1.667, 24.456], [0.968, 5.748, 15.726], [0.996, 0.368, 14.478], [5.9, 6.702, 15.091], [6.222, 2.252, 14.437], [8.64, 3.495, 16.906], [0.059, 4.75, 17.012], [8.998, 9.902, 15.873], [5.915, 8.502, 17.254], [9.358, 7.21, 18.73], [6.761, 10.373, 18.857], [7.836, 1.492, 13.618], [7.176, 2.538, 16.113], [8.227, 7.835, 16.632], [8.954, 2.201, 18.252], [2.966, 4.499, 12.921], [5.379, 4.018, 15.217], [4.638, 1.952, 17.268], [2.97, 0.384, 16.025], [4.051, 3.686, 16.833], [0.667, 5.043, 13.986], [3.342, 8.752, 15.962], [7.758, 5.228, 16.185], [5.644, 8.707, 19.19], [10.124, 0.836, 15.517], [1.593, 10.179, 18.84], [3.674, 3.881, 18.781]]}, "run_times": ["melt and quench of 2 cells with the learned potential PET-MAD, 64 runs (170 atoms): 2,543 to 5,488 s each on 4 vCPUs (AMD EPYC, Intel Xeon).", "r²SCAN relaxation, 128 runs (170 atoms): 110 to 845 s each on 16 vCPUs (AMD EPYC, Intel Xeon).", "HSE06 single point, 4 runs (170 atoms): 463 to 545 s each on 16 vCPUs (AMD EPYC)."]}